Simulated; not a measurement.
{"material": "amorphous As₄₀Ge₂₅Se₃₅", "nominal_atomic_percent": {"As": 40.0, "Ge": 25.0, "Se": 35.0}, "how_its_cells_were_made": "A learned potential (a NEP) cooled 6 melts of about 100 atoms (starting temperature 1200 K) at 0.7 K/ps, under 0.3 GPa, and another, PET-MAD, annealed them. VASP, in r²SCAN+rVV10 without spin, then relaxed each glass's atoms and volume at 0 K. The melts were cooled under a load, which was chosen to bring six trial glasses near their measured densities. So fast a quench leaves more disorder than a real glass has, and the composition may really crystallise or unmix.", "cells": 6, "density": {"method": "The volume that VASP's r²SCAN+rVV10 gave after the learned potential's quench.", "known_error": "It was about 4% under the measured density in 32 chalcogenide glasses and films.", "g_per_cm3": 4.63}, "thermal_conductivity": {"method": "Calculated by the harmonic theory of Allen and Feldman, in r²SCAN+rVV10 without spin, by our plane-wave PAW DFT code. That relaxed each cell's atoms again at its volume, to 0.003 eV/Å, and found its force constants by perturbation theory, at 300 eV and Γ. They were interpolated to 4×4×4 wavevectors, with the long-ranged forces of the Born charges. Those forces are left out in cells 1, 4 and 6, and the levels there are smeared by 0.05 eV. A mode's diffusivity sums its couplings to the others by the heat flux, and we gave that sum's delta function a Gaussian's standard deviation of 0.44 to 0.46 meV, which is four spacings of the lower half of the modes. The modes have Bose–Einstein statistics, and the structure is frozen at every temperature. Anharmonicity, the long free paths of sound waves, any electrons' heat and a film's interfaces are left out.", "known_error": "It usually reads low, and it failed its check on changes. For about 35 chalcogenide glasses and films at room temperature, it gave a median of about 0.75 of the measured value, and 0.6 to 1.15 for eight in ten. Most bulk selenides read about 0.7, as did Ge₂Sb₂Te₅, the best-measured film, while one laboratory's films and two Te-rich glasses mostly read high. It followed the changes among bulk Ge–Ga–Se glasses, but among like tellurides it did worse than assuming none. Other temperatures are unchecked, and many such glasses soften or crystallise below 600 K.", "numerical_tests": "In tests on about ten chalcogenide cells, another k-point moved the value at 300 K by up to 4%, and the recommended 500 eV by about 1% at most. Leaving out the Born charges' forces lowered it by 2 to 6%. VASP's force constants, with our own sum, gave 7% more in one cell. Twice the atoms moved GeSe₂'s by −1 ± 3%.", "at_300_k_w_per_m_k": 0.175, "its_standard_error_over_the_cells": 0.004, "by_cell_at_300_k_w_per_m_k": {"1": 0.19, "2": 0.171, "3": 0.161, "4": 0.168, "5": 0.176, "6": 0.183}, "thermal_diffusivity_at_300_k_mm2_per_s": 0.122, "by_temperature_w_per_m_k": {"100 K": 0.156, "150 K": 0.167, "200 K": 0.171, "250 K": 0.174, "300 K": 0.175, "400 K": 0.176, "500 K": 0.177, "600 K": 0.177}, "notes_on_the_results": {"cautions": ["Cell 4: Its response to a field was very uneven, or off by over 10% by the program's estimate, so it was run again without the field."]}}, "minimum_thermal_conductivity": {"method": "Cahill and Pohl's formula, for comparison, with the speeds of sound from Voigt's averages of VASP's r²SCAN+rVV10 elastic constants. For those a learned potential proposed how the ions follow a strain.", "known_error": "It reads high. For about 35 chalcogenides, the value at 300 K was a median 1.3 times the measured one, and 1.1 to 2.1 for eight in ten. Such cells' Young's moduli average about 14% under the measured ones, so the speeds are probably a little low.", "longitudinal_and_transverse_speeds_km_per_s": [2.67, 1.46], "at_300_k_w_per_m_k": 0.34, "at_high_temperature_w_per_m_k": 0.34}, "thermodynamics": {"method": "Our harmonic sums over the same r²SCAN+rVV10 modes of our DFT code, at constant volume.", "known_error": "They weren't checked against measurements. They leave out anharmonicity, expansion, the glass transition and the configurational entropy.", "heat_capacity_j_per_g_k": {"100 K": 0.22, "150 K": 0.268, "200 K": 0.291, "250 K": 0.304, "300 K": 0.311, "400 K": 0.319, "500 K": 0.322, "600 K": 0.324}, "vibrational_entropy_at_300_k_j_per_k_and_mole_of_atoms": 38.5, "zero_point_energy_mev_per_atom": 28.4}, "vibrations": {"method": "Our sums over the same harmonic r²SCAN+rVV10 modes and Allen–Feldman diffusivities of our DFT code, with the cells pooled. A participation ratio is 1 where all atoms share a mode's energy equally.", "known_error": "They weren't checked against measurements. In four cells of various glasses, VASP's wavenumbers agreed within about 5 cm⁻¹ (root mean square). So small a cell describes the lowest band poorly, and overstates a localised mode's participation ratio.", "columns": ["per cent of the modes", "their mean diffusivity in mm²/s", "per cent of the conductivity at 300 K", "their mean participation ratio at Γ", "per cent of the infrared intensity at Γ, by the Born charges of cells 2, 3 and 5"], "by_wavenumber_per_cm": {"0 to 20": [1.2, 0.736, 7.5, 0.39, 0.0], "20 to 40": [6.2, 0.355, 19.3, 0.46, 1.0], "40 to 60": [9.0, 0.263, 20.5, 0.45, 2.2], "60 to 80": [10.1, 0.201, 17.4, 0.46, 3.8], "80 to 100": [10.2, 0.155, 13.5, 0.47, 4.2], "100 to 120": [8.6, 0.114, 8.4, 0.44, 4.1], "120 to 140": [5.8, 0.069, 3.4, 0.33, 3.6], "140 to 160": [2.6, 0.023, 0.5, 0.16, 3.9], "160 to 180": [3.6, 0.026, 0.8, 0.15, 2.8], "180 to 200": [4.5, 0.025, 0.9, 0.15, 7.2], "200 to 220": [6.8, 0.024, 1.3, 0.17, 12.0], "220 to 240": [9.5, 0.026, 2.0, 0.2, 16.6], "240 to 260": [9.6, 0.031, 2.3, 0.21, 15.6], "260 to 280": [7.2, 0.027, 1.5, 0.17, 12.9], "280 to 300": [4.2, 0.02, 0.6, 0.11, 7.6], "300 to 320": [1.0, 0.011, 0.1, 0.06, 2.5]}}, "dielectric_response": {"method": "Perturbation theory in r²SCAN+rVV10 by our DFT code, on one shifted k-point, with the ions' part from the harmonic modes at Γ. One soft mode can dominate that part in a cell, so these are medians over cells 2, 3 and 5.", "known_error": "These weren't checked against measurements, and defect levels in a quenched cell's gap can inflate them. In 99 chalcogenide cells the electronic constant was a median 6% above that of a method in VASP, and the static one 9%. In cells 2, 3 and 5, the program warned that the k-points may be too few for this response.", "electronic_dielectric_constant": 11.1, "static_dielectric_constant": 16.1, "mean_born_charges_e": {"As": 0.05, "Ge": 1.97, "Se": -1.58}}, "run_times": ["r²SCAN+rVV10 relaxation, perturbation theory and Allen–Feldman sums in our DFT code, 3 runs (100 atoms): 869 to 896 s each on 16 vCPUs (AMD EPYC).", "r²SCAN+rVV10 relaxation, perturbation theory with a field and Allen–Feldman sums in our DFT code, 4 runs (100 atoms): 903 to 1,029 s each on 16 vCPUs (AMD EPYC)."]}